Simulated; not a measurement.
{"formula": "Sc2PtSi3", "space_group": "Fmmm", "property": "electric field gradients and quadrupole couplings", "method": {"name": "r²SCAN", "program": "dft", "known_error": "These runs use's own PAW data, which differ from the ground state's."}, "notes": ["The gradients are for atoms at rest. Vzz is the tensor's principal value of largest size. A coupling is the size of eQVzz/h, for the isotope's tabulated quadrupole moment Q (Stone, IAEA, INDC(NDS)-0833, 2021). A site's number counts its element's sites in the structure's order.", "Spin–orbit coupling is left out, which can move the gradients at and beside Pt. In our tests it moved some heavy elements' by next to nothing, and Bi's in Bi₂Se₃ by over half.", "We haven't compared a gradient at Pt with measurement, so the known error doesn't cover it."], "caution": "Some of these results are doubtful; see the notes after them.", "structure": {"cell": {"a": 7.606, "b": 7.941, "c": 13.798}, "sites": [["Sc", "8f", 0.25, 0.25, 0.25], ["Sc", "8g", 0.2455, 0, 0], ["Pt", "8i", 0, 0, 0.3321], ["Si", "8i", 0, 0, 0.1648], ["Si", "16m", 0, 0.2498, 0.0827]], "relaxed_in": "r²SCAN", "starting_structure": "a calculated one from the Alexandria database"}, "values": {"sites": {"Sc1": {"Vzz_1e21_V_per_m2": 1.82, "asymmetry": 0.16, "isotope": "45Sc", "quadrupole_coupling_size_MHz": 9.67, "highest_NQR_line_MHz": 2.07}, "Sc2": {"Vzz_1e21_V_per_m2": 1.23, "asymmetry": 0.87, "isotope": "45Sc", "quadrupole_coupling_size_MHz": 6.57, "highest_NQR_line_MHz": 1.29}, "Pt": {"Vzz_1e21_V_per_m2": 16.1, "asymmetry": 0.0, "Vzz_axis": "along a"}, "Si1": {"Vzz_1e21_V_per_m2": -1.84, "asymmetry": 0.17}, "Si2": {"Vzz_1e21_V_per_m2": -1.82, "asymmetry": 0.21}}}, "ground_state": {"method": "r²SCAN", "program": "dft", "energy_above_hull_meV_per_atom": 21, "magnetic_order": "none"}, "notes_on_the_results": {"notes": ["By Löwdin's projections in the DFT code, Pt's d orbitals hold 9.02 electrons, and dxy + dx²−y² − (dxz + dyz)/2 − dz² is −0.17, with z along the axis of Vzz. These counts move charge from anions to cations, so they compare only between sites with like neighbours, and to about 0.03 electron. A positive imbalance makes Vzz more positive, but uneven p orbitals, which aren't counted, often outweigh it.", "The gradient at Pt is what is left of large parts that cancel.", "At Sc1, Sc2, Si1 and Si2, a coarser mesh of k-points may change the gradient by up to a quarter, or by 0.04 × 10²¹ V/m² where it is small.", "Where the asymmetry is near 1, Vzz's sign and axis say little."]}, "run_times": {"this_property": ["r²SCAN single point with electric field gradients (12 atoms, 972 k-points): 55 s on 4 vCPUs (Intel Xeon).", "r²SCAN single point with electric field gradients on a coarser k-mesh as a check (12 atoms, 512 k-points): 33 s on 4 vCPUs (Intel Xeon).", "r²SCAN single point (12 atoms, 512 k-points): 11 s on 16 vCPUs (AMD EPYC).", "Together these used 8.8 vCPU-minutes."]}}